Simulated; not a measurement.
{"material": "amorphous SiO₂/largely crystalline HfO₂ with an oxide layer of Sr, at 3.6×10¹⁴ cations/cm²", "family": "thinner and thicker dipole layers between amorphous silica and largely crystalline hafnia", "design": {"dopant": "Sr", "codopant": null, "share": 50, "cations": 4}, "added_cations_1e14_per_cm2": {"Sr": 3.63}, "method": "Learned potentials made this structure. NEP89 quenched the two films, and PET-MAD relaxed them, and then, with every mass set to 25 u, melted the middle of the stack at 5000 K, held it at 3200 K for 4.5 ps, cooled it to 1400 K in 9 ps and then to 100 K, and relaxed it. r²SCAN at 500 eV (PAW, Γ point, dipole correction) then relaxed it for up to 12 steps, towards 0.12 eV/Å. Atoms tagged 0 stayed where the potentials put them, and those tagged 2 moved as one body. The undoped stacks' and crystalline oxides' values were calculated beforehand in the DFT code, with the same PAW files. A threshold shift is the vacuum step of a blank, which is the same stack with a layer of HfO₂, less this stack's. The blank's layer has as many cations as this one. What HSE06 adds to the blank is taken from a blank with eight. No cell was tested for whether bonds still join the silica to the hafnia.", "check_against_measurements": "At this dose the method failed its check. With La, Al and Y, mean shifts from the blank were 0.165 V off, where predicting no shift gives 0.166, though the three came out in the measured order. From the stack with no layer, which wasn't the check's zero, they were 0.05 V off. The measured values were interpolated or scaled from other doses, and the other elements and quantities are unchecked at this one. Measured with Sr alone, in other stacks: the most negative of five caps of unknown dose (Kirsch et al., Applied Physics Letters, 2008), whose shifts were 0.25 to 0.6 V in size (Sivasubramani et al., VLSI Symposium 2007).", "limits": "There is no silicon channel, gate metal or fixed charge, and the layer was put at the interface by hand. The potentials have no explicit long-range electrostatics. PET-MAD's energies favour large dipoles more than r²SCAN's do, so it probably exaggerates differences between layers. The slab's free faces can set its gap. The melt's height is fixed by an assumed volume for each oxide, which the added thickness mostly repeats.", "note": "This is one small glass. Its step scatters from glass to glass by 0.6 to 1.2 V, depending on the layer, so only the mean of many is a prediction. A state's shares are as the DFT code divides it among the atoms, and another division would give other shares.", "zero_of_the_shifts": "The blank only adds HfO₂ to HfO₂, which should shift nothing, yet its vacuum step lies 0.21 ± 0.05 V from that of the stack with no layer, for an unknown cause. So the zero of these shifts is unsure by about that much, and those from the blank were mostly more negative than the measured ones.", "threshold_shift_of_all_cells_V": {"mean": -0.639, "standard_error": 0.076, "cells": 128, "mean_from_the_stack_with_no_layer": -0.425}, "r2SCAN": {"vacuum_step_hafnia_less_silica_eV": -0.064, "slab_gap_eV": 4.094, "highest_filled_state_shares": {"O": 0.95, "Si": 0.0, "Hf": 0.04, "Sr": 0.01}, "lowest_empty_state_shares": {"O": 0.63, "Si": 0.08, "Hf": 0.13, "Sr": 0.16}, "threshold_shift_V": -1.312, "largest_force_left_eV_per_angstrom": 0.052, "dopants": {"Sr": {"effective_coordination_number": 4.27, "oxygen_bond_angstrom": 2.441, "share_of_its_oxygens_on_Si": 0.53, "share_of_its_oxygens_on_Hf": 0.53}}, "Si_O_Si_bridges": 46, "oxygens_on_one_Si": 4, "O_O_bonds": 0}, "structure_from_the_learned_potentials": {"cell_angstrom": [10.5, 10.5, 28.0], "elements": "O O O O Si O O Si O O O Si O O Si O O Si O O O O O O O O O O Si O Si O Si O O Si O Si O O O O Si O Si O O Si O O Si Si Si O O Si O O O O O Si Si O Si Si O Si Si Si O O O O O O O O O O Hf Hf Hf Hf Hf O Hf O O Hf Hf O O O O O O O O Hf O O O Hf Hf O Hf O O Hf Hf O Hf O O Hf O O O O O O Hf O O Hf Hf Hf O O Hf Hf Hf O Hf O O O O O O O O O O Sr Sr O O Sr Sr O", "tags": "01000010101100001000110010110110011101110110101010101000111111100011011021212121222121112212122222112212122111122221211112211211211122221111122111111111", "positions_angstrom": [[1.927, 1.31, 7.76], [9.442, 0.258, 11.793], [3.949, 4.829, 5.989], [0.362, 1.265, 5.639], [1.901, 1.433, 6.127], [4.692, 8.739, 5.505], [6.816, 5.358, 13.15], [2.369, 4.428, 6.119], [1.292, 1.354, 12.191], [0.579, 6.617, 7.562], [0.192, 6.616, 11.817], [5.715, 5.118, 11.979], [9.398, 4.539, 7.34], [5.057, 4.369, 8.189], [8.849, 8.543, 6.184], [2.846, 0.21, 5.612], [1.009, 9.143, 12.077], [0.757, 1.27, 8.876], [10.086, 7.746, 5.463], [2.122, 8.178, 5.984], [6.835, 10.467, 11.879], [8.929, 4.646, 11.879], [7.41, 8.107, 5.552], [7.438, 3.297, 8.565], [5.457, 2.537, 10.062], [5.612, 6.641, 6.798], [4.82, 7.859, 9.602], [2.565, 7.423, 10.909], [5.364, 5.053, 6.758], [1.09, 3.998, 12.211], [4.441, 2.582, 11.297], [6.166, 9.104, 7.623], [8.04, 3.655, 7.088], [2.971, 2.794, 10.77], [0.141, 5.053, 9.681], [9.109, 7.985, 9.346], [9.86, 1.13, 8.072], [0.542, 0.098, 11.509], [4.569, 1.161, 12.116], [0.619, 2.528, 9.894], [2.357, 2.89, 5.565], [8.241, 9.08, 10.173], [8.205, 4.337, 13.359], [6.804, 4.389, 6.277], [1.424, 2.782, 11.308], [1.598, 4.3, 7.574], [4.518, 9.016, 11.927], [5.981, 8.136, 6.315], [8.366, 8.68, 12.968], [1.528, 5.65, 5.364], [5.293, 10.352, 11.421], [9.491, 1.085, 6.484], [6.101, 3.805, 9.305], [8.904, 10.156, 6.033], [3.611, 9.394, 7.81], [0.962, 7.053, 6.045], [4.842, 3.764, 12.367], [0.193, 8.126, 9.742], [8.668, 6.558, 10.008], [0.965, 0.055, 9.931], [6.331, 4.892, 10.496], [8.245, 9.621, 11.706], [4.157, 7.664, 11.07], [8.875, 8.168, 7.758], [4.966, 9.235, 8.702], [0.256, 5.11, 8.078], [4.758, 6.421, 11.916], [9.712, 5.626, 10.888], [3.306, 9.262, 6.211], [1.017, 7.838, 11.103], [5.162, 10.404, 9.799], [8.444, 2.309, 6.264], [2.517, 6.633, 22.574], [0.626, 3.134, 16.9], [2.512, 1.384, 22.577], [2.543, 0.287, 18.985], [6.014, 9.073, 22.633], [6.038, 2.834, 18.844], [4.262, 1.423, 20.623], [4.327, 5.527, 17.043], [9.515, 5.262, 21.103], [4.265, 2.677, 22.207], [0.766, 7.925, 22.204], [9.454, 4.288, 17.194], [7.763, 7.926, 22.204], [0.771, 0.332, 17.02], [0.78, 6.876, 18.46], [9.52, 0.305, 19.009], [7.764, 1.426, 20.622], [0.765, 2.675, 22.205], [0.751, 1.765, 18.454], [2.515, 9.074, 22.636], [0.759, 5.615, 16.835], [0.766, 4.147, 20.816], [0.761, 1.425, 20.621], [2.515, 3.825, 22.634], [9.513, 6.63, 22.575], [7.762, 6.676, 20.62], [2.56, 2.782, 18.509], [2.464, 9.517, 17.421], [6.013, 6.632, 22.574], [9.515, 3.821, 22.628], [6.011, 8.03, 18.548], [2.517, 0.012, 21.108], [9.575, 9.524, 17.457], [6.014, 1.384, 22.577], [6.014, 5.262, 21.104], [8.063, 0.422, 16.881], [9.511, 5.507, 18.853], [7.761, 6.981, 18.482], [4.31, 1.675, 18.448], [7.764, 9.399, 20.817], [6.015, 0.012, 21.107], [9.515, 9.07, 22.628], [6.015, 3.824, 22.631], [7.778, 1.684, 18.455], [4.262, 6.674, 20.618], [7.713, 3.136, 16.905], [6.222, 9.612, 15.137], [2.626, 4.043, 15.131], [6.028, 5.552, 19.018], [4.264, 4.147, 20.817], [4.264, 7.924, 22.205], [0.764, 8.357, 16.935], [4.094, 0.378, 16.856], [7.765, 2.677, 22.205], [5.867, 9.53, 17.036], [6.031, 4.292, 17.438], [4.265, 9.397, 20.818], [2.463, 5.545, 18.903], [2.493, 4.294, 17.067], [4.24, 6.93, 18.482], [9.516, 0.012, 21.105], [0.768, 9.398, 20.818], [2.515, 5.262, 21.104], [7.764, 4.148, 20.816], [6.019, 0.304, 18.779], [7.94, 8.361, 16.89], [9.472, 2.84, 18.71], [2.482, 8.064, 18.817], [7.625, 5.661, 16.945], [9.515, 1.38, 22.577], [0.764, 6.673, 20.62], [4.525, 3.003, 16.819], [7.675, 2.865, 13.542], [0.945, 5.346, 14.075], [7.37, 7.378, 14.683], [4.127, 8.36, 16.923], [9.079, 4.978, 14.569], [7.872, 0.717, 14.396], [3.924, 2.206, 14.661], [9.546, 8.049, 18.844]]}, "structure_after_r2SCAN": {"cell_angstrom": [10.5, 10.5, 28.0], "elements": "O O O O Si O O Si O O O Si O O Si O O Si O O O O O O O O O O Si O Si O Si O O Si O Si O O O O Si O Si O O Si O O Si Si Si O O Si O O O O O Si Si O Si Si O Si Si Si O O O O O O O O O O Hf Hf Hf Hf Hf O Hf O O Hf Hf O O O O O O O O Hf O O O Hf Hf O Hf O O Hf Hf O Hf O O Hf O O O O O O Hf O O Hf Hf Hf O O Hf Hf Hf O Hf O O O O O O O O O O Sr Sr O O Sr Sr O", "tags": "01000010101100001000110010110110011101110110101010101000111111100011011021212121222121112212122222112212122111122221211112211211211122221111122111111111", "positions_angstrom": [[1.927, 1.31, 7.76], [9.427, 0.314, 11.732], [3.949, 4.829, 5.989], [0.362, 1.265, 5.639], [1.901, 1.433, 6.127], [4.692, 8.739, 5.505], [6.748, 5.415, 13.11], [2.369, 4.428, 6.119], [1.242, 1.473, 12.189], [0.579, 6.617, 7.562], [0.196, 6.737, 11.746], [5.659, 5.128, 11.944], [9.398, 4.539, 7.34], [5.057, 4.369, 8.189], [8.849, 8.543, 6.184], [2.846, 0.21, 5.612], [1.014, 9.235, 12.087], [0.757, 1.27, 8.876], [10.086, 7.746, 5.463], [2.122, 8.178, 5.984], [6.827, 10.568, 11.779], [8.919, 4.802, 11.881], [7.41, 8.107, 5.552], [7.438, 3.297, 8.565], [5.436, 2.54, 10.034], [5.612, 6.641, 6.798], [4.842, 7.858, 9.588], [2.563, 7.549, 10.86], [5.364, 5.053, 6.758], [1.014, 4.131, 12.056], [4.398, 2.601, 11.247], [6.166, 9.104, 7.623], [8.04, 3.655, 7.088], [2.929, 2.822, 10.718], [0.139, 5.09, 9.667], [9.107, 8.043, 9.336], [9.86, 1.13, 8.072], [0.534, 0.184, 11.52], [4.502, 1.181, 12.059], [0.577, 2.558, 9.842], [2.357, 2.89, 5.565], [8.209, 9.16, 10.082], [8.123, 4.395, 13.274], [6.804, 4.389, 6.277], [1.378, 2.869, 11.242], [1.598, 4.3, 7.574], [4.573, 9.022, 11.916], [5.981, 8.136, 6.315], [8.303, 8.709, 12.837], [1.528, 5.65, 5.364], [5.275, 10.394, 11.401], [9.491, 1.085, 6.484], [6.1, 3.806, 9.302], [8.904, 10.156, 6.033], [3.611, 9.394, 7.81], [0.962, 7.053, 6.045], [4.776, 3.789, 12.308], [0.186, 8.243, 9.71], [8.684, 6.619, 9.985], [1.021, 0.106, 9.959], [6.312, 4.908, 10.475], [8.216, 9.691, 11.613], [4.158, 7.698, 11.047], [8.875, 8.168, 7.758], [4.966, 9.235, 8.702], [0.256, 5.11, 8.078], [4.699, 6.43, 11.882], [9.736, 5.702, 10.865], [3.306, 9.262, 6.211], [1.022, 7.962, 11.065], [5.117, 10.418, 9.778], [8.444, 2.309, 6.264], [2.297, 7.012, 22.172], [0.427, 3.454, 16.505], [2.293, 1.762, 22.174], [2.316, 0.64, 18.579], [5.795, 9.452, 22.23], [5.808, 3.202, 18.499], [4.042, 1.802, 20.22], [4.119, 5.888, 16.64], [9.296, 5.64, 20.7], [4.045, 3.055, 21.804], [0.546, 8.304, 21.802], [9.237, 4.592, 16.742], [7.544, 8.304, 21.802], [0.54, 0.663, 16.604], [0.563, 7.209, 18.062], [9.312, 0.67, 18.602], [7.544, 1.804, 20.219], [0.545, 3.054, 21.803], [0.514, 2.099, 18.053], [2.296, 9.452, 22.234], [0.599, 5.941, 16.446], [0.547, 4.526, 20.414], [0.541, 1.803, 20.218], [2.296, 4.203, 22.232], [9.294, 7.008, 22.172], [7.542, 7.054, 20.217], [2.325, 3.13, 18.165], [2.237, 9.848, 17.039], [5.793, 7.011, 22.172], [9.295, 4.2, 22.225], [5.817, 8.396, 18.109], [2.298, 0.39, 20.705], [9.357, 9.835, 17.093], [5.795, 1.762, 22.174], [5.795, 5.641, 20.701], [7.714, 0.691, 16.584], [9.278, 5.875, 18.402], [7.558, 7.305, 18.067], [4.079, 2.029, 18.097], [7.545, 9.777, 20.414], [5.795, 0.391, 20.704], [9.296, 9.448, 22.225], [5.796, 4.202, 22.229], [7.536, 2.051, 18.094], [4.043, 7.052, 20.215], [7.458, 3.454, 16.533], [5.946, 9.915, 14.76], [2.475, 4.3, 14.816], [5.818, 5.931, 18.614], [4.045, 4.525, 20.415], [4.045, 8.303, 21.802], [0.54, 8.68, 16.558], [3.871, 0.728, 16.473], [7.546, 3.055, 21.803], [5.659, 9.911, 16.685], [5.804, 4.631, 17.063], [4.045, 9.775, 20.415], [2.269, 5.91, 18.51], [2.315, 4.617, 16.736], [4.027, 7.292, 18.079], [9.297, 0.39, 20.702], [0.549, 9.777, 20.416], [2.296, 5.64, 20.702], [7.545, 4.527, 20.413], [5.758, 0.666, 18.425], [7.78, 8.661, 16.46], [9.244, 3.181, 18.29], [2.26, 8.417, 18.428], [7.346, 6.009, 16.504], [9.296, 1.758, 22.175], [0.544, 7.051, 20.218], [4.293, 3.341, 16.491], [7.575, 2.931, 13.239], [0.786, 5.564, 13.906], [6.913, 7.628, 14.441], [3.902, 8.71, 16.532], [9.004, 4.894, 14.538], [7.768, 0.858, 14.168], [3.573, 2.298, 14.474], [9.328, 8.409, 18.479]]}, "run_times": ["melt and quench of 2 cells with the learned potential PET-MAD, 64 runs (152 atoms): 2,214 to 6,472 s each on 4 vCPUs (AMD EPYC, Intel Xeon).", "r²SCAN relaxation, 128 runs (152 atoms): 79 to 532 s each on 16 vCPUs (AMD EPYC, Intel Xeon).", "HSE06 single point, 4 runs (152 atoms): 392 to 471 s each on 16 vCPUs (AMD EPYC)."]}